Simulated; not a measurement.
{"formula": "Nb6O13", "space_group": "C2/m", "property": "electric field gradients and quadrupole couplings", "method": {"name": "r²SCAN", "program": "dft", "known_error": "In our tests on 74 crystals, 83 quadrupole couplings of various elements lay typically 10% from the measured ones, and within 25% four times in five, though small ones can be far off."}, "notes": ["The gradients are for atoms at rest. Vzz is the tensor's principal value of largest size. A coupling is the size of eQVzz/h, for the isotope's tabulated quadrupole moment Q (Stone, IAEA, INDC(NDS)-0833, 2021). A site's number counts its element's sites in the structure's order."], "caution": "Some of these results are doubtful; see the notes after them.", "structure": {"cell": {"a": 13.028, "b": 3.858, "c": 10.605, "beta": 103.14}, "sites": [["Nb", "4i", 0.0791, 0, 0.599], ["Nb", "4i", 0.1408, 0, 0.9736], ["Nb", "4i", 0.2109, 0, 0.3552], ["O", "2a", 0, 0, 0], ["O", "4i", 0.0752, 0, 0.3958], ["O", "4i", 0.1068, 0, 0.7983], ["O", "4i", 0.1813, 0, 0.1847], ["O", "4i", 0.2543, 0, 0.5955], ["O", "4i", 0.3157, 0, 0.0048], ["O", "4i", 0.3769, 0, 0.3991]], "relaxed_in": "r²SCAN", "starting_structure": "a guess, made by putting other elements into another crystal's structure, and relaxing or resizing it with learned potentials"}, "values": {"sites": {"Nb1": {"Vzz_1e21_V_per_m2": -6.35, "asymmetry": 0.65, "Vzz_axis": "at 85° to its shortest bond (to O)", "isotope": "93Nb", "quadrupole_coupling_size_MHz": 49.2, "highest_NQR_line_MHz": 7.91}, "Nb2": {"Vzz_1e21_V_per_m2": -8.47, "asymmetry": 0.33, "Vzz_axis": "towards a neighbouring O", "isotope": "93Nb", "quadrupole_coupling_size_MHz": 65.5, "highest_NQR_line_MHz": 10.8}, "Nb3": {"Vzz_1e21_V_per_m2": -6.46, "asymmetry": 0.98, "isotope": "93Nb", "quadrupole_coupling_size_MHz": 50.0, "highest_NQR_line_MHz": 7.65}, "O1": {"Vzz_1e21_V_per_m2": -4.96, "asymmetry": 0.05, "isotope": "17O", "quadrupole_coupling_size_MHz": 3.07, "highest_NQR_line_MHz": 0.92}, "O2": {"Vzz_1e21_V_per_m2": -1.51, "asymmetry": 0.33, "isotope": "17O", "quadrupole_coupling_size_MHz": 0.934, "highest_NQR_line_MHz": 0.275}, "O3": {"Vzz_1e21_V_per_m2": -0.34, "asymmetry": 0.26, "isotope": "17O", "quadrupole_coupling_size_MHz": 0.212, "highest_NQR_line_MHz": 0.063}, "O4": {"Vzz_1e21_V_per_m2": 0.75, "asymmetry": 0.72, "isotope": "17O", "quadrupole_coupling_size_MHz": 0.465, "highest_NQR_line_MHz": 0.129}, "O5": {"Vzz_1e21_V_per_m2": 2.76, "asymmetry": 0.4, "isotope": "17O", "quadrupole_coupling_size_MHz": 1.71, "highest_NQR_line_MHz": 0.497}, "O6": {"Vzz_1e21_V_per_m2": -4.6, "asymmetry": 0.64, "isotope": "17O", "quadrupole_coupling_size_MHz": 2.84, "highest_NQR_line_MHz": 0.799}, "O7": {"Vzz_1e21_V_per_m2": -3.34, "asymmetry": 0.5, "isotope": "17O", "quadrupole_coupling_size_MHz": 2.07, "highest_NQR_line_MHz": 0.594}}}, "ground_state": {"method": "r²SCAN", "program": "dft", "energy_above_hull_meV_per_atom": 32, "magnetic_order": "none"}, "notes_on_the_results": {"notes": ["By Löwdin's projections, Nb1's d orbitals hold 3.44 electrons, and dxy + dx²−y² − (dxz + dyz)/2 − dz² is −0.46, with z along the axis of Vzz; Nb2's d orbitals hold 3.04 electrons, and dxy + dx²−y² − (dxz + dyz)/2 − dz² is −0.19, with z along the axis of Vzz; Nb3's d orbitals hold 3.13 electrons, and dxy + dx²−y² − (dxz + dyz)/2 − dz² is −0.03, with z along the axis of Vzz. These counts move charge from anions to cations, so they compare only between sites with like neighbours, and to about 0.03 electron. A positive imbalance makes Vzz more positive, but uneven p orbitals, which aren't counted, often outweigh it.", "At O1, O2, O3, O4, O5, O6 and O7, a coarser mesh of k-points may change the gradient by up to a quarter, or by 0.04 × 10²¹ V/m² where it is small.", "Where the asymmetry is near 1, Vzz's sign and axis say little."]}, "run_times": {"this_property": ["r²SCAN single point with electric field gradients, 2 runs (19 atoms): 14 s (400 k-points) and 30 s (750 k-points) on 16 vCPUs (AMD EPYC).", "r²SCAN single point (19 atoms, 432 k-points): 18 s on 16 vCPUs (AMD EPYC).", "Together these used 17 vCPU-minutes."]}}